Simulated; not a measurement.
{"subject": "A step of wet etching: the Zr–O bond of ZrF₃–OZr(OH)₃, attacked in water by HF, with 3 further water molecules", "context": "The cluster is a free molecule that stands for one site of ZrO₂, with no lattice to hold it. A metal starts with at most four neighbours here, fewer than it has in many solids, and so may react far more easily than its film. Its levels include its uptake of water, which is taken to be fast, so they aren't like for like with a nonmetal's. It can take up only the case's own few waters, which it shares with any second metal, so it may still have too few. The etchant is met in dilute HF. Clusters and etchants are crossed systematically, so this needn't be a workable etch, and one step's rate isn't a film's etch rate.", "cluster_smiles": "[OH][Zr]([OH])([OH])[O:2][Zr:1]([F])([F])[F]", "etchant_smiles": "[FH:3]", "numbered_atoms": "1 is the centre, 2 leaves it, and 3 or an atom like it attacks. Protons on N, O, S and halogens are free to move, so the names are of the starting forms.", "total_charge": 0, "method": {"search": "A learned potential (OrbMol-v2), with a correction for the solvent that we fitted to DFT, searched at random for the complexes, intermediates and saddles, with protons passing directly or by way of the other molecules. It kept only paths on which the named etchant breaks the named bond, though a water may bind the centre too, and which leave the cluster's other bonds whole. So an attack by another of the molecules, on another bond or on a capping group may be faster. It also left out structures with a further bridge to a metal, which can be much lower. Most of that search ran on a quicker network that we taught to copy the potential, which then refined the lowest. A second search tried more of the waters on each metal, and other ways of sharing them and their protons, at the minima and saddles of the likelier paths, and a third did so again at those that then seemed to decide the barrier. DFT converged those that seemed clearly lower, and ωB97M-V chose among them. B3LYP-D4 binds each of a metal's ligands about 10 kJ/mol more weakly than ωB97M-V. That, and its liking for H₃O⁺, were then allowed for in choosing those forms, the paths and the side wells. All structures are closed shells, so no path by way of radicals, or of the solid's own electrons and holes, was searched.", "structures_and_vibrations": "B3LYP-D4 in PySCF, in a C-PCM continuum of water with SMD's radii (but at least 2 Å for metals), then converged the lowest candidates, followed each saddle downhill to both its ends by relaxations in short steps, and gave the vibrations, by differences of its forces. Its basis is def2-SVP on H to F, and def2-TZVP on heavier atoms without the main groups' f functions, with diffuse functions on N, chalcogens and halogens. Every structure, vibration and energy here is from DFT or beyond. ", "energies": "Final energies are single points by PySCF, in the def2-TZVPD basis with density fitting, in SMD's continuum of water at 25 °C, with SMD18's radii for Br and I and at least 2 Å for each metal. Elements past Kr have def2's scalar-relativistic core potentials, and there is no other relativity, no spin–orbit coupling and no counterpoise correction. The second continuum is C-PCM, with 1.2 times the van der Waals radii (1.32 Å for H, and at least 2.4 Å for metals) and no surface tensions. The values in a vacuum are on the same structures. There most ions with two or more negative charges don't bind their last electrons, which only the basis holds in. CCSD(T) is a composite estimate of its basis limit in a vacuum, with ωB97M-V's solvation energy added: Hartree–Fock in quadruple zeta, MP2's correlation extrapolated from triple and quadruple zeta (both by PySCF), and Psi4's DLPNO-CCSD(T) less its local MP2 in triple zeta, with its normal cut-offs, but for a tight one on pairs and looser ones on triples. The bases are jun-cc-pV(n+d)Z for H, B to F and Al to Cl, cc-pwCVnZ for the d block, and aug-cc-pwCVnZ less its highest diffuse shell for the heavier p block, with core potentials from Cu on. The d block's outer cores and the heavier p block's d shells are correlated, and other cores are frozen. On 14 small reactions of ours, the local approximation was 0.014 eV (0.6% of their mean size) from canonical CCSD(T) on average, and at most 0.04 eV (3%), and bound every complex a little too weakly.", "charges_and_bond_orders": "Charges, Wiberg's bond orders (both in intrinsic atomic orbitals) and frontier levels are ωB97M-V's in SMD. Atoms are numbered by their lines in that point's own structure, and angles are in degrees.", "free_energies": "A free energy adds to each method's energy the zero-point and thermal terms of a rigid rotor and harmonic oscillator, with Grimme's free-rotor entropy for soft modes, at 1 mol/L. Each state is the lowest arrangement that was found for it, with no symmetry number or entropy of conformers, so values are for one bond. Changes of conformer and of hydrogen bonds, the moves of protons away from an intermediate's centre or within the reactants' and products' complexes, and a metal's uptake of water are all taken to be fast.", "barriers_and_rates": "The barrier is the largest rise in free energy along the path, from the separate reactants, their complex, or any intermediate that is reached before that rise's top. B3LYP-D4, with estimated thermal terms, judges which minima off the path are so reached. But where such a minimum seemed deep enough to raise the barrier, and its way in lay within about 30 kJ/mol of that top, ωB97M-V at 25 °C settles it for all methods. Every method's barrier is along the path that is lowest by ωB97M-V, which needn't be its own lowest. Rates are Eyring's, with no tunnelling or recrossing. The continuum is that of pure water at 25 °C at every temperature, which is a rough stand-in for a hot or concentrated bath, and its own entropy is counted in the energy. Bringing molecules together costs a gas's entropy here, so a barrier from the separate reactants probably grows too fast with temperature, by roughly 15 kJ/mol in 100 K, and these rates give no reliable activation energy."}, "known_errors": "These calculations missed their check against measurements, in every method. On 31 measured rates of molecules in water, ωB97M-V's barriers are 13 kJ/mol (17%) off on average, which is over a hundredfold in rate. It orders 49 of 53 clearly different pairs of molecules' rates rightly, but its differences are about as far off as the measured ones are large. Against 19 etch rates of Si, Ge and their compounds, each taken as one site's barrier, it's 27 kJ/mol (30%) off, and orders only 16 of 21 clear pairs rightly, so it doesn't predict selectivities. Its 22 activation energies are 30 kJ/mol (51%) too low on average. No molecule tested an oxidation, fluoride's attack on Si, or any bond of Si or Ge but Si–O, and nothing tested HfO₂, ZrO₂, a low-k film or any III–V compound but AlN. For metals, ωB97M-V's barriers are 15 kJ/mol (29%) too low on average for eight exchanges on dissolved Al and Ga. Against nine etch rates of metals' oxides they are 44 (54%) too low, and order only 8 of 14 clear pairs rightly. In our own tests, three new searches in place of the one, with an earlier and less thorough way of following them up, moved 102 barriers by 4 kJ/mol (6%) on average, 13 of them by over 10, and by at most 26. Converging and vibrating the structures again in a triple-zeta basis on every atom moved 21 smaller cases' barriers by 1.2 kJ/mol (1.4%) on average, and by at most 4. The forces leave out the grid's response. Adding it, on a finer grid, moved 34 structures' free energies by 0.3 kJ/mol on average (0.4% of a typical barrier), and by at most 3.", "separate_reactants": {"about": "The zero of every level is the cluster alone at 1 mol/L, and the etchant together with its waters at 1 mol/L, each in the continuum. Its metal has taken up no more water there, so the other levels include any that it then binds.", "cluster": {"centre": "Zr6", "centre's_charge": 2.01, "centre's_neighbours": [{"atoms": "Zr6–O5", "group": "O(Zr), which leaves", "length_ang": 1.915, "bond_order": 1.05, "charge": -0.82, "hydrogen_bonds_accepted": 0}, {"atoms": "Zr6–F7", "group": "F", "length_ang": 1.956, "bond_order": 0.74, "charge": -0.56, "hydrogen_bonds_accepted": 0, "angle_from_the_leaving_atom": 107}, {"atoms": "Zr6–F8", "group": "F", "length_ang": 1.956, "bond_order": 0.73, "charge": -0.56, "hydrogen_bonds_accepted": 0, "angle_from_the_leaving_atom": 108}, {"atoms": "Zr6–F9", "group": "F", "length_ang": 1.955, "bond_order": 0.73, "charge": -0.56, "hydrogen_bonds_accepted": 0, "angle_from_the_leaving_atom": 108}], "highest_filled_eV": -11.29, "lowest_empty_eV": 0.469, "imaginary_modes_counted_as_real_per_cm": ["26i"]}, "etchant_with_its_waters": {"molecules": "HF + 3 H₂O", "highest_filled_eV": -11.694}}, "mechanism": "binding first: the metal takes a new group, beside its waters or in place of one, and the bond breaks afterwards", "lowest_path_found": [{"point": "the reactants' complex", "molecules": "Zr₂H₁₀O₇F₃⁺ + F⁻", "free_energy_at_25_C_kJ_per_mol": {"ωB97M-V": -91.5, "PBE0-D3(BJ)": -69.8, "r²SCAN-D4": -89.1, "LC-ωPBE-D3(BJ)": -84.7, "ωB97M-V in C-PCM": -113.4}, "energy_without_thermal_terms_by_ωB97M-V_kJ_per_mol": -167.0, "centre": "Zr6", "centre's_charge": 1.91, "centre's_neighbours": [{"atoms": "Zr6–O5", "group": "O(Zr), which leaves", "length_ang": 1.923, "bond_order": 1.03, "charge": -0.81, "hydrogen_bonds_accepted": 0}, {"atoms": "Zr6–F7", "group": "F", "length_ang": 1.991, "bond_order": 0.67, "charge": -0.59, "hydrogen_bonds_accepted": 0, "angle_from_the_leaving_atom": 111}, {"atoms": "Zr6–F8", "group": "F", "length_ang": 1.984, "bond_order": 0.69, "charge": -0.58, "hydrogen_bonds_accepted": 0, "angle_from_the_leaving_atom": 104}, {"atoms": "Zr6–F9", "group": "F", "length_ang": 2.011, "bond_order": 0.61, "charge": -0.59, "hydrogen_bonds_accepted": 1, "angle_from_the_leaving_atom": 104}, {"atoms": "Zr6–O11", "group": "OH₂", "length_ang": 2.245, "bond_order": 0.37, "charge": -0.73, "hydrogen_bonds_accepted": 0, "angle_from_the_leaving_atom": 100}], "imaginary_modes_counted_as_real_per_cm": ["17i"]}, {"point": "saddle 1", "what": "Between the two ends of its descents, Zr6–F10 forms and H16 moves from F10 to O4.", "unstable_mode_per_cm": "68i", "that_mode_mostly_changes": ["Zr6–F10"], "free_energy_at_25_C_kJ_per_mol": {"ωB97M-V": -73.1, "PBE0-D3(BJ)": -51.4, "r²SCAN-D4": -71.1, "LC-ωPBE-D3(BJ)": -67.0, "ωB97M-V in C-PCM": -114.6}, "energy_without_thermal_terms_by_ωB97M-V_kJ_per_mol": -135.1, "centre": "Zr6", "centre's_charge": 1.89, "centre's_neighbours": [{"atoms": "Zr6–O5", "group": "O(Zr), which leaves", "length_ang": 1.948, "bond_order": 0.95, "charge": -0.81, "hydrogen_bonds_accepted": 0}, {"atoms": "Zr6–F7", "group": "F", "length_ang": 1.986, "bond_order": 0.69, "charge": -0.58, "hydrogen_bonds_accepted": 0, "angle_from_the_leaving_atom": 100}, {"atoms": "Zr6–F8", "group": "F", "length_ang": 1.987, "bond_order": 0.66, "charge": -0.6, "hydrogen_bonds_accepted": 0, "angle_from_the_leaving_atom": 129}, {"atoms": "Zr6–F9", "group": "F", "length_ang": 1.97, "bond_order": 0.71, "charge": -0.57, "hydrogen_bonds_accepted": 0, "angle_from_the_leaving_atom": 110}, {"atoms": "Zr6–F10", "group": "FH", "length_ang": 3.181, "bond_order": 0.05, "charge": -0.6, "hydrogen_bonds_accepted": 0, "angle_from_the_leaving_atom": 70}, {"atoms": "Zr6–O11", "group": "OH₂", "length_ang": 2.27, "bond_order": 0.34, "charge": -0.74, "hydrogen_bonds_accepted": 0, "angle_from_the_leaving_atom": 85}], "other_changing_bonds": [{"atoms": "O4–H16", "length_ang": 1.354, "bond_order": 0.29}, {"atoms": "F10–H16", "length_ang": 1.036, "bond_order": 0.52}], "other_imaginary_modes_counted_as_real_per_cm": ["4i"]}, {"point": "intermediate 1", "what": "an intermediate with the bond whole, and a new group other than water on the metal", "molecules": "Zr₂H₁₀O₇F₄", "free_energy_at_25_C_kJ_per_mol": {"ωB97M-V": -146.3, "PBE0-D3(BJ)": -110.5, "r²SCAN-D4": -135.2, "LC-ωPBE-D3(BJ)": -133.7, "ωB97M-V in C-PCM": -187.2}, "energy_without_thermal_terms_by_ωB97M-V_kJ_per_mol": -217.6, "centre": "Zr6", "centre's_charge": 1.82, "centre's_neighbours": [{"atoms": "Zr6–O5", "group": "O(Zr), which leaves", "length_ang": 1.968, "bond_order": 0.91, "charge": -0.81, "hydrogen_bonds_accepted": 0}, {"atoms": "Zr6–F7", "group": "F", "length_ang": 2.007, "bond_order": 0.64, "charge": -0.61, "hydrogen_bonds_accepted": 0, "angle_from_the_leaving_atom": 98}, {"atoms": "Zr6–F8", "group": "F", "length_ang": 2.003, "bond_order": 0.65, "charge": -0.6, "hydrogen_bonds_accepted": 0, "angle_from_the_leaving_atom": 102}, {"atoms": "Zr6–F9", "group": "F", "length_ang": 2.07, "bond_order": 0.5, "charge": -0.61, "hydrogen_bonds_accepted": 1, "angle_from_the_leaving_atom": 92}, {"atoms": "Zr6–F10", "group": "F", "length_ang": 2.058, "bond_order": 0.52, "charge": -0.61, "hydrogen_bonds_accepted": 1, "angle_from_the_leaving_atom": 96}, {"atoms": "Zr6–O11", "group": "OH₂", "length_ang": 2.37, "bond_order": 0.26, "charge": -0.72, "hydrogen_bonds_accepted": 0, "angle_from_the_leaving_atom": 174}]}, {"point": "saddle 2", "what": "Between the two ends of its descents, H18 moves from O11 to O5 and H22 moves from O13 to O11.", "unstable_mode_per_cm": "534i", "that_mode_mostly_changes": ["O5–H18", "O11–H18"], "free_energy_at_25_C_kJ_per_mol": {"ωB97M-V": -78.8, "PBE0-D3(BJ)": -59.9, "r²SCAN-D4": -81.9, "LC-ωPBE-D3(BJ)": -74.1, "ωB97M-V in C-PCM": -99.5}, "energy_without_thermal_terms_by_ωB97M-V_kJ_per_mol": -145.7, "centre": "Zr6", "centre's_charge": 1.92, "centre's_neighbours": [{"atoms": "Zr6–O5", "group": "O(Zr), which leaves", "length_ang": 1.957, "bond_order": 0.9, "charge": -0.84, "hydrogen_bonds_accepted": 1}, {"atoms": "Zr6–F7", "group": "F", "length_ang": 2.003, "bond_order": 0.65, "charge": -0.6, "hydrogen_bonds_accepted": 0, "angle_from_the_leaving_atom": 103}, {"atoms": "Zr6–F8", "group": "F", "length_ang": 1.989, "bond_order": 0.68, "charge": -0.59, "hydrogen_bonds_accepted": 0, "angle_from_the_leaving_atom": 111}, {"atoms": "Zr6–F9", "group": "F", "length_ang": 2.048, "bond_order": 0.54, "charge": -0.6, "hydrogen_bonds_accepted": 1, "angle_from_the_leaving_atom": 96}, {"atoms": "Zr6–F10", "group": "F", "length_ang": 2.028, "bond_order": 0.58, "charge": -0.59, "hydrogen_bonds_accepted": 1, "angle_from_the_leaving_atom": 106}], "other_changing_bonds": [{"atoms": "O5–H18", "length_ang": 1.309, "bond_order": 0.32}, {"atoms": "O11–H18", "length_ang": 1.137, "bond_order": 0.49}, {"atoms": "O11–H22", "length_ang": 1.033, "bond_order": 0.64}, {"atoms": "O13–H22", "length_ang": 1.539, "bond_order": 0.18}], "other_imaginary_modes_counted_as_real_per_cm": ["6i"]}, {"point": "intermediate 2", "what": "an intermediate with the bond whole, and a new group other than water on the metal", "molecules": "Zr₂H₁₀O₇F₄", "free_energy_at_25_C_kJ_per_mol": {"ωB97M-V": -150.7, "PBE0-D3(BJ)": -115.7, "r²SCAN-D4": -138.0, "LC-ωPBE-D3(BJ)": -142.9, "ωB97M-V in C-PCM": -193.5}, "energy_without_thermal_terms_by_ωB97M-V_kJ_per_mol": -218.6, "centre": "Zr6", "centre's_charge": 1.89, "centre's_neighbours": [{"atoms": "Zr6–O5", "group": "OH(Zr), which leaves", "length_ang": 2.161, "bond_order": 0.48, "charge": -0.83, "hydrogen_bonds_accepted": 0}, {"atoms": "Zr6–F7", "group": "F", "length_ang": 1.979, "bond_order": 0.7, "charge": -0.57, "hydrogen_bonds_accepted": 0, "angle_from_the_leaving_atom": 96}, {"atoms": "Zr6–F8", "group": "F", "length_ang": 1.989, "bond_order": 0.68, "charge": -0.58, "hydrogen_bonds_accepted": 0, "angle_from_the_leaving_atom": 166}, {"atoms": "Zr6–F9", "group": "F", "length_ang": 1.995, "bond_order": 0.66, "charge": -0.59, "hydrogen_bonds_accepted": 0, "angle_from_the_leaving_atom": 88}, {"atoms": "Zr6–F10", "group": "F", "length_ang": 2.048, "bond_order": 0.54, "charge": -0.59, "hydrogen_bonds_accepted": 1, "angle_from_the_leaving_atom": 86}, {"atoms": "Zr6–O11", "group": "OH₂", "length_ang": 2.251, "bond_order": 0.35, "charge": -0.73, "hydrogen_bonds_accepted": 0, "angle_from_the_leaving_atom": 83}]}, {"point": "saddle 3", "what": "Between the two ends of its descents, Zr6–O5 breaks.", "unstable_mode_per_cm": "102i", "that_mode_mostly_changes": ["O5–Zr6"], "free_energy_at_25_C_kJ_per_mol": {"ωB97M-V": -93.7, "PBE0-D3(BJ)": -65.7, "r²SCAN-D4": -86.6, "LC-ωPBE-D3(BJ)": -86.3, "ωB97M-V in C-PCM": -129.5}, "energy_without_thermal_terms_by_ωB97M-V_kJ_per_mol": -160.3, "centre": "Zr6", "centre's_charge": 1.94, "centre's_neighbours": [{"atoms": "Zr6–O5", "group": "OH(Zr), which leaves", "length_ang": 3.216, "bond_order": 0.06, "charge": -0.84, "hydrogen_bonds_accepted": 0}, {"atoms": "Zr6–F7", "group": "F", "length_ang": 1.958, "bond_order": 0.74, "charge": -0.55, "hydrogen_bonds_accepted": 0, "angle_from_the_leaving_atom": 173}, {"atoms": "Zr6–F8", "group": "F", "length_ang": 1.995, "bond_order": 0.64, "charge": -0.59, "hydrogen_bonds_accepted": 1, "angle_from_the_leaving_atom": 60}, {"atoms": "Zr6–F9", "group": "F", "length_ang": 1.993, "bond_order": 0.67, "charge": -0.59, "hydrogen_bonds_accepted": 0, "angle_from_the_leaving_atom": 89}, {"atoms": "Zr6–F10", "group": "F", "length_ang": 2.043, "bond_order": 0.55, "charge": -0.58, "hydrogen_bonds_accepted": 1, "angle_from_the_leaving_atom": 84}, {"atoms": "Zr6–O11", "group": "OH", "length_ang": 2.035, "bond_order": 0.71, "charge": -0.84, "hydrogen_bonds_accepted": 1, "angle_from_the_leaving_atom": 74}]}, {"point": "the products' complex", "molecules": "ZrH₄O₂F₄ + ZrH₆O₅", "free_energy_at_25_C_kJ_per_mol": {"ωB97M-V": -109.9, "PBE0-D3(BJ)": -86.1, "r²SCAN-D4": -104.2, "LC-ωPBE-D3(BJ)": -105.6, "ωB97M-V in C-PCM": -150.3}, "energy_without_thermal_terms_by_ωB97M-V_kJ_per_mol": -177.2, "centre": "Zr6", "centre's_charge": 1.91, "centre's_neighbours": [{"atoms": "Zr6–O5", "group": "OH(Zr), which leaves", "length_ang": 4.261, "bond_order": 0, "charge": -0.85, "hydrogen_bonds_accepted": 1}, {"atoms": "Zr6–F7", "group": "F", "length_ang": 1.976, "bond_order": 0.71, "charge": -0.57, "hydrogen_bonds_accepted": 0}, {"atoms": "Zr6–F8", "group": "F", "length_ang": 1.973, "bond_order": 0.71, "charge": -0.57, "hydrogen_bonds_accepted": 0}, {"atoms": "Zr6–F9", "group": "F", "length_ang": 2.032, "bond_order": 0.56, "charge": -0.58, "hydrogen_bonds_accepted": 1}, {"atoms": "Zr6–F10", "group": "F", "length_ang": 1.987, "bond_order": 0.67, "charge": -0.59, "hydrogen_bonds_accepted": 0}, {"atoms": "Zr6–O11", "group": "OH₂", "length_ang": 2.238, "bond_order": 0.37, "charge": -0.73, "hydrogen_bonds_accepted": 0}, {"atoms": "Zr6–O13", "group": "OH₂", "length_ang": 2.217, "bond_order": 0.39, "charge": -0.72, "hydrogen_bonds_accepted": 0}]}], "barrier": {"at_25_C_kJ_per_mol": {"ωB97M-V": 67.5, "PBE0-D3(BJ)": 50.6, "r²SCAN-D4": 53.2, "LC-ωPBE-D3(BJ)": 59.6, "ωB97M-V in C-PCM": 87.7}, "range_over_the_methods_kJ_per_mol": 37.1, "that_range_as_percent_of_ωB97M-V's_barrier": 55, "by_ωB97M-V_it_runs": "from intermediate 1 to saddle 2", "its_parts_by_ωB97M-V_kJ_per_mol": {"energy_in_a_vacuum": 40.3, "the_continuum": 31.5, "zero_point_energy": -7.8, "thermal_enthalpy": -5.8, "minus_T_times_entropy": 9.3}, "the_same_rise_by_the_structures'_B3LYP-D4_kJ_per_mol": 52.2}, "rates": [{"celsius": 25, "barrier_by_ωB97M-V_kJ_per_mol": 67.5, "log10_of_the_rate_per_second_with_1_mol_per_L_of_etchant": {"ωB97M-V": 1.0, "PBE0-D3(BJ)": 3.9, "r²SCAN-D4": 3.5, "LC-ωPBE-D3(BJ)": 2.4, "ωB97M-V in C-PCM": -2.6}}, {"celsius": 80, "barrier_by_ωB97M-V_kJ_per_mol": 69.1, "log10_of_the_rate_per_second_with_1_mol_per_L_of_etchant": {"ωB97M-V": 2.6, "PBE0-D3(BJ)": 5.1, "r²SCAN-D4": 4.8, "LC-ωPBE-D3(BJ)": 3.8, "ωB97M-V in C-PCM": -0.3}}], "net_reaction": {"about": "That bond's reaction with the neutral reagent, between separate molecules in the continuum with no explicit water, each at 1 mol/L but for water, which is pure. Against eight measured equilibria, ωB97M-V's net reactions are 28 kJ/mol (109%) too favourable for the four in which HF replaces a borate's OH, and 6 (47%) off on average for the rest. Against the NBS tables (Wagman et al., J. Phys. Chem. Ref. Data 11, Suppl. 2, 1982), ωB97M-V in SMD hydrates a lone HF 14 kJ/mol (43%) too weakly, and a water 4 kJ/mol (16%) too strongly, which by itself makes the side with HF too high.", "smiles": "F + [OH][Zr]([OH])([OH])[O][Zr]([F])([F])[F] >> [F][Zr]([F])([F])[F] + [OH][Zr]([OH])([OH])[OH]", "free_energy_at_25_C_kJ_per_mol": {"ωB97M-V": -32.4, "PBE0-D3(BJ)": -28.5, "r²SCAN-D4": -33.6, "LC-ωPBE-D3(BJ)": -34.3, "CCSD(T)": -24.2, "ωB97M-V in C-PCM": -22.2}, "energy_without_thermal_terms_by_ωB97M-V_kJ_per_mol": -16.4}, "other_saddles_or_held_points": {"about": "These are the structures' own B3LYP-D4 energies, with no thermal terms, above the reactants' complex. None is on the paths above.", "list": [{"between": ["the products' complex", "an intermediate with the bond whole, and a new group other than water on the metal"], "is_a_saddle": true, "energy_kJ_per_mol": 14.7, "changing_bonds_ang": ["O–Zr 3.08"]}, {"between": ["intermediate 2", "an intermediate with the bond whole, and a new group other than water on the metal"], "is_a_saddle": true, "energy_kJ_per_mol": 30.9, "changing_bonds_ang": ["O–H 1.20", "O–H 1.24"]}, {"between": ["the reactants' complex", "intermediate 2"], "is_a_saddle": true, "energy_kJ_per_mol": 45.3, "changing_bonds_ang": ["Zr–F 3.20", "F–H 1.03", "O–H 1.38"]}]}, "starts_in_the_search": 10803, "series": ["MF₃–OM(OH)₃, in which what changes is the element M", "ZrF₃–OZr(OH)₃ with each etchant"], "structures_ang": {"the separate cluster": ["O -1.064 2.371 -0.874", "Zr -0.088 0.650 -0.925", "O -1.231 -0.788 -1.661", "O 1.589 0.821 -1.964", "O 0.393 0.141 0.952", "Zr 0.388 -1.192 2.327", "F 1.721 -0.667 3.659", "F -1.405 -1.240 3.106", "F 0.851 -2.907 1.510", "H -1.954 2.585 -1.188", "H -1.088 -1.344 -2.441", "H 1.889 1.569 -2.501"], "the reactants' complex": ["O 0.868 -0.560 2.889", "Zr -0.688 -0.510 1.153", "O -1.362 -2.315 1.647", "O 0.680 1.299 0.624", "O -1.585 -0.226 -0.620", "Zr -1.473 0.906 -2.171", "F -1.848 -0.128 -3.830", "F -3.239 1.807 -2.256", "F -0.599 2.586 -1.494", "F 2.369 0.225 -1.016", "O 0.634 0.464 -2.805", "O 1.051 -1.579 0.151", "O -1.761 0.627 2.351", "H 0.951 0.243 3.430", "H -1.150 -3.191 1.297", "H 0.215 1.968 0.082", "H 1.445 1.014 0.047", "H 1.690 -0.967 -0.339", "H 1.776 -0.836 2.682", "H 0.773 -0.236 -3.462", "H 1.579 -2.213 0.660", "H -1.704 1.245 3.090", "H 1.377 0.380 -2.109"], "saddle 1": ["O 1.726 -2.294 -0.166", "Zr 0.758 -0.585 0.253", "O -0.538 -2.077 1.479", "O 1.973 0.796 -0.716", "O -0.563 -0.424 -1.225", "Zr -1.875 0.778 -2.018", "F -1.586 0.388 -3.944", "F -1.766 2.743 -2.293", "F -3.656 -0.064 -1.991", "F 1.070 1.763 -2.705", "O -2.283 1.424 0.119", "O 2.287 -0.503 2.022", "O -0.255 0.704 1.521", "H 1.948 -3.063 0.375", "H -0.636 -2.992 1.170", "H 1.501 1.365 -1.851", "H 2.882 1.027 -0.481", "H 2.090 -0.022 2.841", "H 2.824 -1.272 2.269", "H -2.579 2.327 0.310", "H -1.412 -1.794 1.795", "H -0.386 0.578 2.471", "H -1.525 1.198 0.766"], "intermediate 1": ["O 2.239 -0.267 2.572", "Zr 0.299 0.563 1.570", "O -0.850 -0.030 3.079", "O 1.855 0.643 -0.116", "O -1.006 0.947 0.138", "Zr -1.475 0.371 -1.684", "F -3.419 -0.020 -1.374", "F -1.913 2.113 -2.573", "F 0.481 0.554 -2.335", "F -1.047 -1.621 -1.393", "O -1.845 -0.448 -3.877", "O 0.337 -1.656 0.861", "O 0.804 2.358 2.254", "H 2.363 -1.230 2.604", "H -1.379 -0.819 3.254", "H 1.463 0.595 -1.027", "H 2.628 0.057 -0.101", "H -0.002 -2.312 1.490", "H 2.440 0.061 3.464", "H -1.465 -1.301 -4.142", "H -0.171 -1.782 0.019", "H 1.377 3.073 1.948", "H -1.713 0.149 -4.632"], "saddle 2": ["O -1.703 1.042 -0.219", "Zr -0.710 -0.952 0.442", "O 0.331 -2.381 1.360", "O -0.279 0.341 2.329", "O 0.942 0.041 -0.526", "Zr 1.865 1.736 -0.200", "F 3.750 1.167 0.171", "F 2.485 2.541 -1.910", "F 0.205 2.925 -0.362", "F 1.684 2.081 1.790", "O 0.925 -1.081 -2.676", "O -2.524 -1.258 1.222", "O -1.029 -1.921 -1.347", "H -1.115 1.832 -0.287", "H 0.705 -2.416 2.251", "H 0.439 1.015 2.275", "H -1.051 0.798 2.698", "H 1.074 -0.498 -1.711", "H -2.500 1.326 0.255", "H -1.876 -2.278 -1.650", "H -3.343 -0.744 1.217", "H 0.082 -1.585 -2.357", "H 1.643 -1.732 -2.763"], "intermediate 2": ["O -1.339 2.479 0.478", "Zr -1.321 0.372 -0.548", "O -1.440 1.304 -2.300", "O -0.970 -0.250 1.650", "O 0.828 0.717 -0.347", "Zr 2.584 -0.411 0.215", "F 3.482 1.051 1.202", "F 3.944 -1.816 0.580", "F 3.408 0.108 -1.526", "F 1.531 -0.940 1.891", "O 1.500 -2.086 -0.827", "O -3.232 0.285 -0.018", "O -0.993 -1.530 -1.195", "H -1.988 2.614 1.187", "H -1.730 2.188 -2.563", "H -0.053 -0.562 1.858", "H -1.584 -0.903 2.020", "H 1.070 1.526 -0.828", "H -0.493 2.807 0.826", "H 0.505 -1.951 -0.994", "H -3.742 0.270 0.802", "H -1.596 -2.268 -1.025", "H 1.630 -3.003 -0.539"], "saddle 3": ["O 3.037 -0.631 -0.563", "Zr 0.827 -0.287 -1.267", "O 0.883 -1.991 -2.277", "O 0.577 -1.604 0.609", "O -1.124 0.145 -1.273", "Zr -2.612 0.674 1.530", "F -3.548 0.772 3.246", "F -3.191 -0.835 0.360", "F -3.881 1.878 0.575", "F -1.165 -0.566 2.267", "O -1.141 2.074 1.390", "O 1.537 0.972 -2.629", "O 1.072 1.209 0.389", "H 3.202 -1.378 0.035", "H 0.862 -2.936 -2.076", "H 0.335 -2.528 0.444", "H -0.061 -1.258 1.284", "H -1.340 2.944 1.010", "H 3.702 -0.700 -1.268", "H -1.849 -0.475 -1.096", "H 1.918 1.860 -2.596", "H 1.734 1.086 1.086", "H 0.226 1.574 0.821"], "the products' complex": ["O 1.616 0.236 1.327", "Zr 1.728 0.695 -0.935", "O 1.023 -1.220 -1.084", "O 3.667 0.949 -0.482", "O 0.315 2.056 -0.336", "Zr -2.410 -0.690 1.449", "F -3.641 0.467 2.475", "F -2.580 -2.245 2.652", "F -0.809 0.189 2.339", "F -3.801 -1.217 0.131", "O -0.931 -1.995 0.393", "O 1.790 1.124 -2.829", "O -1.915 0.793 -0.123", "H 0.717 0.210 1.744", "H -0.158 -1.687 -0.201", "H 2.094 -0.542 1.654", "H 4.337 1.104 -1.164", "H -0.701 -2.870 0.743", "H 0.991 -1.647 -1.954", "H 0.202 2.886 -0.822", "H 1.826 1.335 -3.768", "H -2.309 0.740 -1.008", "H -1.048 1.329 -0.201"]}, "run_times": ["search by a learned potential (OrbMol-v2) plus a model of solvation, 6 runs (11 to 23 atoms): 78 to 2,253 s each on 16 vCPUs (AMD EPYC, Intel Xeon).", "convergence of saddles, with the descents to their ends, by B3LYP-D4 in C-PCM water, in PySCF, 8 runs (23 atoms): 624 to 3,068 s each on 8 vCPUs (AMD EPYC, Intel Xeon).", "relaxation of the lowest candidates by B3LYP-D4 in C-PCM water, in PySCF, 8 runs (12 to 23 atoms): 58 to 919 s each on 8 vCPUs (AMD EPYC, Intel Xeon).", "vibrations by B3LYP-D4 in C-PCM water, in PySCF, 10 runs (12 to 23 atoms): 248 to 1,371 s each on 16 vCPUs (AMD EPYC, Intel Xeon).", "def2-TZVPD single points in PySCF, in four functionals in SMD water, and in ωB97M-V also in C-PCM and a vacuum, 13 runs (23 atoms): 567 to 796 s each on 8 vCPUs (AMD EPYC, Intel Xeon).", "relaxation of the lowest candidates by B3LYP-D4 in C-PCM water, in PySCF, 8 runs (2 to 11 atoms): 12 to 136 s each on 4 vCPUs (AMD EPYC, Intel Xeon).", "vibrations by B3LYP-D4 in C-PCM water, in PySCF, 5 runs (2 to 11 atoms): 7 to 128 s each on 4 vCPUs (AMD EPYC, Intel Xeon).", "def2-TZVPD single points in PySCF, in four functionals in SMD water, and in ωB97M-V also in C-PCM and a vacuum, 6 runs (2 to 12 atoms): 11 to 476 s each on 4 vCPUs (AMD EPYC, Intel Xeon).", "search by a learned potential (OrbMol-v2) plus a model of solvation, 3 runs (2 to 9 atoms): 11 to 228 s each on 4 vCPUs (AMD EPYC)."]}